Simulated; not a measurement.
{"what": "The passage of one Na atom through monolayer 1T-PtSe₂ with two Se vacancies, one in each face and as close as they can be.", "series": ["Metals through monolayer 1T-PtSe₂ with two Se vacancies, one in each face and as close as they can be (the metal changes)", "Na through openings in monolayer 1T-PtSe₂ (the opening changes)", "Na through sheets with two chalcogen vacancies, one in each face and as close as they can be (the sheet changes)"], "method": "Plane-wave PAW DFT in our DFT code, with a smooth cutoff about 570 eV, Gaussian smearing of 0.01 eV, a dipole correction and a search for lower electronic states at each minimum and top. Structures, and every value that names no other method, are from r²SCAN+rVV10 on Γ alone, at its own lattice constant. The values of HSE06+rVV10, rev-vdW-DF2, RPBE are single points at those structures, and not their own minima or saddles. HSE06's rVV10 has our DFT code's own fitted damping. RPBE has no dispersion. Each value under energies includes the change that r²SCAN+rVV10 gave on a Γ-centred 3×3 k-mesh. The periodic cell is neutral, with one guest, and the sheet free-standing, with no substrate, metal film or field. Energies are static, with no zero-point or thermal terms, and with collinear spin and no spin–orbit coupling.", "search": "The learned potential PET-MAD-S 1.6 proposed the structures: it dropped the atom on up to ten spots of each face (or of one, where they're alike) and put it at 16 random places in the sheet, all within 3.4 Å of the defect's middle, and relaxed 15 ways through, of which 3 had their minima relaxed in DFT. The minima and tops given here were then relaxed in r²SCAN+rVV10, with every atom free and the cell fixed, the tops by a climbing elastic band. The atom was also dropped into the widest channel in r²SCAN+rVV10 itself. The path is the lowest over all those hops, which may be joined through copies by symmetry. Hops that looked far lower than the highest weren't climbed. No path was tried on which the atom stays behind in place of one of the sheet's, so a lower route may exist.", "lab_check": "The barriers are unchecked, as we found no measured one for a metal's passage through a known opening. Against related measurements, mostly on supported sheets or bulk crystals, r²SCAN+rVV10 missed two of our marks. Taking a top under the free atom's energy plus 0.3 eV as passable, it gave 4 of 5 reported outcomes (3 of them inferred with DFT's help), but not the only one that was blocked, Au at bilayer silica. For K on graphene it gave a binding 46% (0.46 eV) stronger, and a height just over 7% lower, than those on graphite, against marks of 25% and 7%. It met our marks on 6 bond lengths in graphene's holes (1.2% off on average; 4 are EXAFS fits of N-doped carbon powders) and on adatoms' sites and magnetism (5 of 6 right, but not Co's site).", "known_errors": "The search can miss a lower path or minimum. A second one, with other random starts and twice the effort, moved 5 of 58 random cases' barriers by over 0.1 eV: one down by 0.4 eV (53%), and four up by 8 to 14%. Another learned potential led DFT to a barrier over 0.1 eV lower in 2 of 27 (by 4 to 5%), and to such a deeper minimum in 1 of 28 (by 7% of its binding). Cells about twice as large moved 10 barriers by 0.05 eV on average (1.5% of their mean, but 45% of the smallest), and their binding energies by up to 7%, though the cases that depend most on the k-mesh weren't among them. In 4 cases VASP, on the same structures, differed by up to 0.02 eV in the barrier (at most 8%) and up to 0.13 eV in the binding energy (29% of that one).", "definitions": "A minimum counts if the guest has pulled none of the sheet's atoms from its place and lies within 4.2 Å of the defect's axis, or else only where no other was found. A landing is the lowest such one that an atom dropped from that side relaxed into, which can lie within the sheet, or at which the proposed paths stopped at over 1.8 Å from the middle on that side, if the way from there has the same top. A barrier is the path's top over that landing, so it leaves out the energy to get away again afterwards. The binding energy is the free atom's and the empty sheet's, less that of the deepest minimum that counts, which needn't lie on the path. A height is over the sheet's middle plane, as that lies about the atom. The solid metal is bcc Na.", "empty_sheet": {"cell": "Pt16Se30", "unstrained_lattice_constant_A": 3.684, "faces_are_alike": true, "widest_straight_channel_radius_to_the_nuclei_A": 2.01, "cell_moment_muB": {"r²SCAN+rVV10": 0.0, "HSE06+rVV10": 0.0, "rev-vdW-DF2": 0.0, "RPBE": 0.0}, "highest_filled_and_lowest_empty_level_from_the_upper_vacuum_eV": {"r²SCAN+rVV10": [-5.62, -4.86], "HSE06+rVV10": [-5.77, -4.76]}, "about": "This is the lowest form that was found from starts near the plain cut. One whose atoms have hopped to other sites could be lower.", "largest_move_as_the_opening_relaxed_A": 0.13}, "free_atom_moment_muB": {"r²SCAN+rVV10": 1.0, "HSE06+rVV10": 1.0, "rev-vdW-DF2": 1.0, "RPBE": 1.0}, "energies": {"barrier_from_above_eV": {"r²SCAN+rVV10": 1.71, "HSE06+rVV10": 1.65, "rev-vdW-DF2": 1.7, "RPBE": 1.72}, "binding_energy_eV": {"r²SCAN+rVV10": 2.78, "HSE06+rVV10": 2.83, "rev-vdW-DF2": 2.45, "RPBE": 2.18}, "top_over_the_free_atom_eV": {"r²SCAN+rVV10": -1.07, "HSE06+rVV10": -1.18, "rev-vdW-DF2": -0.76, "RPBE": -0.46}, "deepest_minimum_over_the_solid_metal_eV": {"r²SCAN+rVV10": -1.65}, "top_over_the_solid_metal_eV": {"r²SCAN+rVV10": 0.06}, "deepest_minimum_over_an_adatom_on_the_perfect_sheet_eV": {"r²SCAN+rVV10": -1.08, "HSE06+rVV10": -1.22, "rev-vdW-DF2": -0.96, "RPBE": -0.96}, "top_over_an_adatom_on_the_perfect_sheet_eV": {"r²SCAN+rVV10": 0.63, "HSE06+rVV10": 0.43, "rev-vdW-DF2": 0.74, "RPBE": 0.76}}, "agreement": {"barrier_from_above": "The 4 functionals span 0.07 eV (4% of r²SCAN+rVV10's value), and agree on the sign.", "binding_energy": "The 4 functionals span 0.65 eV (23% of r²SCAN+rVV10's value), and agree on the sign.", "top_over_the_free_atom": "The 4 functionals span 0.72 eV (67% of r²SCAN+rVV10's value), and agree on the sign."}, "rates": {"about": "log₁₀ of the passages a second of an atom at the upper landing, by Arrhenius's law with an assumed, and not calculated, attempt frequency of 10¹³ per second. It leaves out getting away on the far side, and the atom's leaving by easier ways.", "at_100_C": {"r²SCAN+rVV10": -10.1, "HSE06+rVV10": -9.3, "rev-vdW-DF2": -10.0, "RPBE": -10.2, "spread_in_decades": 0.9}, "at_400_C": {"r²SCAN+rVV10": 0.2, "HSE06+rVV10": 0.6, "rev-vdW-DF2": 0.3, "RPBE": 0.1, "spread_in_decades": 0.5}}, "landing_from_above": {"height_A": 2.28, "nearest_neighbours_A": {"Pt": [3.02, 3.03, 3.13]}, "guest_hirshfeld_moment_muB": 0.01, "guest_bader_charge_e": 0.87, "largest_move_of_a_sheet_atom_A": 0.09, "cell_moment_muB": {"r²SCAN+rVV10": 1.0, "HSE06+rVV10": 1.0, "rev-vdW-DF2": 1.0, "RPBE": 1.0}, "highest_filled_and_lowest_empty_level_from_the_upper_vacuum_eV": {"r²SCAN+rVV10": [-4.72, -4.23], "HSE06+rVV10": [-5.09, -4.13]}}, "top_of_the_path": {"height_A": -0.7, "nearest_neighbours_A": {"Pt": [2.65, 2.74, 2.94], "Se": [3.0]}, "guest_hirshfeld_moment_muB": 0.01, "guest_bader_charge_e": 0.82, "sheet_bonds_opened": ["Pt–Se from 2.47 to 4.08 Å"], "largest_move_of_a_sheet_atom_A": 1.96, "cell_moment_muB": {"r²SCAN+rVV10": 1.0, "HSE06+rVV10": 1.0, "rev-vdW-DF2": 1.0, "RPBE": 1.0}, "highest_filled_and_lowest_empty_level_from_the_upper_vacuum_eV": {"r²SCAN+rVV10": [-5.42, -5.12], "HSE06+rVV10": [-5.66, -5.02]}, "energy_of_bending_the_sheet_alone_eV": 2.32}, "path": {"about": "From above to below, in r²SCAN+rVV10, without the finer mesh. Energies count from the landing from above, and the images' include the smearing's entropy.", "steps": [{"minimum_eV": 0.0, "height_A": 2.28, "nearest_neighbours_A": {"Pt": [3.02, 3.03, 3.13]}}, {"hop": "climbed", "top_eV": 1.75, "images_height_A": [2.28, 2.1, 1.8, 1.27, 0.31, -0.7, -1.76, -1.98, -2.28], "images_eV": [0.0, 0.2, 1.36, 1.45, 1.62, 1.75, 1.67, 0.63, 0.0], "images_cell_moment_muB": [1.0, 1.0, 1.0, 1.0, 1.0, 1.0, 1.0, 1.0, 1.0]}, {"minimum_eV": 0.0, "height_A": -2.28, "nearest_neighbours_A": {"Pt": [3.02, 3.03, 3.13]}}], "crosses_this_far_from_the_axis_A": 0.6, "higher_paths_tops_eV": [1.89, 2.27]}, "structures": {"about": "Cartesian positions in Å, from r²SCAN+rVV10, of the guest and of 24 of the sheet's atoms about its way.", "cell": [[14.737, 0.0, 0.0], [-7.368, 12.763, 0.0], [0.0, 0.0, 17.0]], "empty": ["Pt -0.85 1.48 0.00", "Pt -2.74 4.75 0.00", "Se -0.89 3.64 1.27", "Se -2.71 2.59 -1.27", "Pt 0.85 -1.48 0.00", "Se 2.71 -2.59 1.27", "Se 0.89 -3.64 -1.27", "Pt 2.72 1.57 -0.09", "Se 4.52 0.53 1.29", "Se 2.66 -0.51 -1.37", "Pt 0.90 4.73 -0.05", "Se 2.72 3.66 1.29", "Se 0.89 2.56 -1.37", "Pt 4.55 -1.58 -0.05", "Se 4.64 2.68 -1.32", "Se -4.64 -2.68 1.32", "Pt -4.55 1.58 0.05", "Se -2.66 0.51 1.37", "Se -4.52 -0.53 -1.29", "Se -4.58 3.72 1.37", "Pt -0.90 -4.73 0.05", "Pt -2.72 -1.57 0.09", "Se -0.89 -2.56 1.37", "Se -2.72 -3.66 -1.29"], "landing_from_above": ["Na 0.90 0.52 2.25", "Pt -0.84 1.51 -0.02", "Pt -2.75 4.75 0.00", "Se -0.88 3.70 1.30", "Se -2.77 2.63 -1.32", "Pt 0.89 -1.49 -0.02", "Se 2.76 -2.61 1.30", "Se 0.89 -3.72 -1.32", "Pt 2.70 1.56 -0.09", "Se 4.51 0.51 1.30", "Se 2.68 -0.53 -1.38", "Pt 0.91 4.75 -0.05", "Se 2.70 3.65 1.30", "Se 0.88 2.59 -1.38", "Pt 4.57 -1.59 -0.05", "Se 4.64 2.68 -1.31", "Se -4.64 -2.68 1.32", "Pt -4.56 1.59 0.05", "Se -2.65 0.53 1.34", "Se -4.53 -0.52 -1.29", "Se -4.58 3.72 1.37", "Pt -0.91 -4.75 0.05", "Pt -2.72 -1.57 0.08", "Se -0.87 -2.56 1.34", "Se -2.72 -3.66 -1.29"], "top_of_the_path": ["Na -0.64 0.13 -0.70", "Pt -0.93 2.60 -1.61", "Pt -2.83 4.81 -0.14", "Se -0.93 3.39 0.64", "Se -3.29 2.84 -1.69", "Pt 1.02 -1.82 0.27", "Se 2.96 -2.73 1.62", "Se 0.87 -3.75 -1.20", "Pt 2.81 1.54 -0.07", "Se 4.51 0.52 1.41", "Se 2.69 -0.67 -1.17", "Pt 0.97 4.78 -0.18", "Se 2.70 3.66 1.24", "Se 1.43 2.79 -1.75", "Pt 4.61 -1.62 0.14", "Se 4.74 2.68 -1.30", "Se -4.70 -2.74 1.48", "Pt -4.62 1.58 0.02", "Se -2.80 0.51 1.36", "Se -4.55 -0.58 -1.22", "Se -4.57 3.73 1.31", "Pt -0.93 -4.80 0.14", "Pt -2.80 -1.65 0.22", "Se -0.91 -2.67 1.52", "Se -2.74 -3.69 -1.17"]}, "run_times": ["relaxation with r²SCAN+rVV10 in our DFT code (3 atoms): 9 s on 8 vCPUs (AMD EPYC).", "starting structures, relaxed by the learned potential PET-MAD-S 1.6 (46 atoms): 24 s on 4 vCPUs (AMD EPYC).", "r²SCAN+rVV10 relaxations in our DFT code, with searches for lower electronic states, 21 runs (46 to 47 atoms): 107 to 251 s each on 16 vCPUs (AMD EPYC).", "a search for resting places and paths, by the learned potential PET-MAD-S 1.6 (47 atoms): 296 s on 8 vCPUs (Intel Xeon).", "r²SCAN+rVV10 climbing elastic band in our DFT code, with a search for lower electronic states at its top, 3 runs (47 atoms): 969 to 1,732 s each on 16 vCPUs (AMD EPYC).", "single points in our DFT code, with searches for lower electronic states, by r²SCAN+rVV10, rev-vdW-DF2, RPBE, 4 runs (1 to 47 atoms): 69 to 1,430 s each on 16 vCPUs (AMD EPYC).", "HSE06+rVV10 single point in our DFT code, started from r²SCAN+rVV10's, with searches for lower electronic states, 4 runs (1 to 47 atoms): 11 to 51 s each on one H200.", "single points in our DFT code, with searches for lower electronic states, by r²SCAN+rVV10 (46 atoms): 380 s on 16 vCPUs (AMD EPYC).", "r²SCAN+rVV10 relaxation of the solid metal in our DFT code (1 atoms): 19 s on 8 vCPUs (AMD EPYC)."]}